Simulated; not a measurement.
{"formula": "C8H5F3N2O", "space_group": "P-1", "property": "relaxed structure and formation energy", "method": {"name": "r²SCAN+rVV10", "program": "dft", "known_error": "On molecular and organic crystals with hydrogen in our tests, none with a Hubbard U, it put 14 formation energies 0.1 eV per atom below their measured enthalpies, and made volumes 5% too small, on average. Its competing phases and elements may have used any of our builds. Put on one zero, their energies agreed within 0.13 meV per atom in nine of ten, but about one magnetic run in fifty ended in another state."}, "notes": ["The hull is built from a list of measured and predicted phases of these elements, in the same method. Most of those were relaxed by a learned potential and then loosely by DFT, which in a few left the potential's cell as it was.", "The formation energy leaves out zero-point energy, which matters with so much hydrogen, and in our tests those of compounds rich in N–H bonds lay 0.06 to 0.19 eV per atom below their measured enthalpies.", "The cohesive energy is relative to free atoms, and not to free molecules.", "An organic compound can lie far above the hull and still keep, since its bonds change only over high barriers.", "The groups are judged by their atoms' distances, and leave out bonds to metals.", "A label such as C1 counts that element's sites, in the structure's order.", "The formation energy is relative to graphite, H₂ molecules, O₂ molecules, N₂ molecules and F₂ molecules.", "Our list of phases has no other structure of this formula, so none was compared.", "In a crystal of molecules, the gap in r²SCAN+rVV10 was typically 35 to 45% narrower than by G₀W₀ in our tests."], "values": {"formation_energy_eV_per_atom": -0.481, "energy_above_hull_meV_per_atom": 266, "cohesive_energy_eV_per_atom": 5.14, "band_gap_eV": 2.65, "gap_is_direct": false, "least_direct_gap_eV": 2.71, "density_g_per_cm3": 1.79, "volume_Å3_per_atom": 9.84, "magnetic_order": "none", "covalent_groups_of_non_metals_per_formula_unit": {"C8H5F3N2O": 1}, "dimensions_of_bonding": 0, "is_polar": false, "nearest_neighbours_Å": {"H–N": 1.04, "C–H": 1.08, "C–N": 1.16, "C–O": 1.24, "C–F": 1.34, "C–C": 1.38}, "neighbours": {"C1 and C4": "3 C at 1.39 to 1.51 Å", "C2": "1 H at 1.08 Å and 2 C at 1.38 and 1.39 Å (C–C–C 119°)", "C3": "1 N at 1.16 Å and 1 C at 1.41 Å (N–C–C 177°)", "C5": "1 N at 1.35 Å and 2 C at 1.38 and 1.48 Å", "C6": "1 O at 1.24 Å, 1 N at 1.38 Å and 1 C at 1.45 Å", "C7": "3 H (2 at 1.09 and 1 at 1.10 Å) and 1 C at 1.48 Å", "C8": "3 F at 1.34 Å and 1 C at 1.51 Å", "H1, H2, H3 and H4": "1 C at 1.08 to 1.10 Å", "H5": "1 N at 1.04 Å, facing 1 O at 1.74 Å (N–H···O 178°)", "O": "1 C at 1.24 Å", "N1": "1 C at 1.16 Å", "N2": "1 H at 1.04 Å and 2 C at 1.35 and 1.38 Å (C–N–C 126°)", "F1, F2 and F3": "1 C at 1.34 Å"}, "lowest_mixture_of_other_formulas": [{"formula": "NH4(HF)3F", "space_group": "R3c", "share_of_atoms": 0.451, "formation_energy_eV_per_atom": -1.365, "structure_is_from": "the Materials Project"}, {"formula": "C", "share_of_atoms": 0.393}, {"formula": "CO2", "space_group": "Pa-3", "share_of_atoms": 0.079, "formation_energy_eV_per_atom": -1.384, "structure_is_from": "the Materials Project"}, {"formula": "N2", "space_group": "P4_2/mnm", "share_of_atoms": 0.068, "formation_energy_eV_per_atom": -0.047, "structure_is_from": "the Materials Project"}, {"formula": "CF4", "space_group": "C2/c", "share_of_atoms": 0.009, "formation_energy_eV_per_atom": -2.036, "structure_is_from": "the Materials Project"}], "energy_above_that_mixture_meV_per_atom": 266}, "measured": ["Measured at 295 K: a = 7.077 Å, b = 7.601 Å, c = 8.446 Å, α = 105.01°, β = 93.81° and γ = 106.58° (Journal of Organic Chemistry, 2008; COD 4023268). The relaxed volume is 10.0% smaller. In the measured cell, the relaxed fractional coordinates put every atom but H within 0.30 Å of its measured place, and every H within 0.36 Å. A measured place of H is often rough, above all where it was found with X-rays, which hardly see H and put it too near the atom that it is bonded to.", "Measured: volume 10.94 Å³/atom (295 K, diffraction)."], "structure": {"cell": {"a": 7, "b": 7.109, "c": 8.31, "alpha": 106.2, "beta": 93.53, "gamma": 107.46}, "sites": [["C", "2i", 0.0173, 0.251, 0.0324], ["C", "2i", 0.0531, 0.2595, 0.3267], ["C", "2i", 0.0906, 0.2991, 0.8891], ["C", "2i", 0.1377, 0.3002, 0.1877], ["C", "2i", 0.1542, 0.8365, 0.6924], ["C", "2i", 0.1985, 0.8545, 0.9888], ["C", "2i", 0.2603, 0.897, 0.5565], ["C", "2i", 0.3645, 0.4043, 0.2096], ["H", "2i", 0.1453, 0.2991, 0.4483], ["H", "2i", 0.1702, 0.8108, 0.4318], ["H", "2i", 0.2867, 0.0626, 0.5779], ["H", "2i", 0.4077, 0.8751, 0.5619], ["H", "2i", 0.4243, 0.9639, 0.8578], ["O", "2i", 0.316, 0.9163, 0.1246], ["N", "2i", 0.1423, 0.3399, 0.7696], ["N", "2i", 0.2688, 0.8888, 0.8445], ["F", "2i", 0.4096, 0.6099, 0.2418], ["F", "2i", 0.4412, 0.3327, 0.0702], ["F", "2i", 0.4621, 0.3741, 0.3391]], "relaxed_in": "r²SCAN+rVV10", "before_relaxation": {"source": "a measured one from the Crystallography Open Database", "space_group": "P-1", "cell": {"a": 7.077, "b": 7.601, "c": 8.446, "alpha": 105.01, "beta": 93.81, "gamma": 106.58}, "sites": [["C", "2i", 0.0053, 0.2434, 0.0325], ["C", "2i", 0.0412, 0.2473, 0.3198], ["C", "2i", 0.0767, 0.2913, 0.8893], ["C", "2i", 0.123, 0.2923, 0.1842], ["C", "2i", 0.1579, 0.8481, 0.6985], ["C", "2i", 0.2044, 0.8611, 0.9891], ["C", "2i", 0.263, 0.9078, 0.5643], ["C", "2i", 0.3434, 0.3996, 0.2064], ["H", "2i", 0.123, 0.282, 0.419], ["H", "2i", 0.172, 0.855, 0.459], ["H", "2i", 0.307, 0.048, 0.591], ["H", "2i", 0.376, 0.882, 0.566], ["H", "2i", 0.397, 0.957, 0.856], ["O", "2i", 0.3193, 0.917, 0.1213], ["N", "2i", 0.1282, 0.3302, 0.7743], ["N", "2i", 0.2711, 0.8977, 0.8481], ["F", "2i", 0.3731, 0.5816, 0.2214], ["F", "2i", 0.4297, 0.3339, 0.0804], ["F", "2i", 0.4428, 0.3829, 0.3378]]}}, "notes_on_the_results": {"notes": ["DFT reaches this structure both by itself and after a learned potential has taken the relaxation's first steps. No distortion of lower symmetry was looked for, except any that an order of spins or orbitals brings, so the crystal may be unstable against one.", "Its volume ends 10% smaller and its cell's b ends 6% shorter than in the measured structure from which it began. The calculation leaves out thermal and zero-point expansion.", "The strongest bonds, judged by their lengths, form separate C₈H₅ON₂F₃ groups, and the shortest contact between those is H–O at 1.74 Å. Between atoms other than H it is F–F at 2.69 Å.", "No moments survive from a start with parallel spins.", "The band gap is indirect, from the zone-boundary point k = (0, 0.5, −0.5) to a point near k = (0.23, 0.32, −0.03). The least direct gap lies at a point near k = (0.06, 0.45, −0.42). Here k is in the reciprocal axes of the conventional cell."]}, "run_times": {"relaxation_and_ground_state": ["The learned potential PET-MAD, first guess at the structure, which DFT may not use (38 atoms): 31 s on 4 vCPUs (AMD EPYC).", "r²SCAN+rVV10 single point, 2 runs (38 atoms, 36 k-points, spin-polarised): 9 to 14 s each on 16 vCPUs (AMD EPYC).", "r²SCAN+rVV10 relaxation, 5 runs (38 atoms): from 9 s (36 k-points, 2 steps) to 39 s (36 k-points, 18 steps) on 16 vCPUs (AMD EPYC), summing to 99 s.", "r²SCAN+rVV10 single point with band energies, 3 runs (38 atoms, 36 k-points): from 9 s (bands at 53 k-points) to 14 s (bands at 30 k-points) on 16 vCPUs (AMD EPYC), summing to 37 s.", "Together these used 44 vCPU-minutes."]}}